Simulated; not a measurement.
{"formula": "Gd2TeO6", "space_group": "P2_12_12_1", "property": "refractive index and optical absorption", "method": {"name": "r²SCAN by independent particles, moved to HSE06's gap, without excitons, local fields, phonons or spin–orbit coupling", "program": "dft", "known_error": "We have no test on magnets, and in our tests on 54 other crystals with direct gaps over 1.2 eV, it missed the refractive index measured below the gap by 3% on average."}, "notes": ["In a magnet one shift for all transitions is crude, and those within an ion's own shell, which colour many such crystals, are missing. If p, d or f levels of Te form a band edge, spin–orbit coupling mixes them, which can brighten a weak or forbidden transition, though not one that parity forbids, and can shrink the spread between polarisations. r²SCAN misplaces the f levels of Gd, so the transitions from or to them are unreliable.", "The remaining notes are on the crystal's structure and ground state.", "The gap in r²SCAN is typically 20 to 30% too narrow, by our tests.", "r²SCAN can choose the wrong magnetic order, or give one to a crystal that really has none."], "caution": "The crystal's structure or ground state is in some doubt; see the notes after the results.", "values": {"refractive_index_at_long_wavelengths": 1.92, "electronic_permittivity": 3.7, "refractive_index_at_589_nm": 1.95, "refractive_index_at_589_nm_by_polarisation": {"along a": 1.96, "along b": 1.94, "along c": 1.96}, "birefringence_at_long_wavelengths": 0.015, "birefringence_at_589_nm": 0.015, "abbe_number": 46, "onset_of_direct_absorption_at_1_per_μm_eV": 5.46, "onset_above_band_gap_eV": 0.36, "onset_of_direct_absorption_at_10_per_μm_eV": 5.98, "direct_absorption_at_589_nm_per_μm": 0, "efficiency_of_an_ideal_solar_cell_0.5_μm_thick_by_direct_absorption_percent": 0.0}, "structure": {"cell": {"a": 5.333, "b": 9.181, "c": 10.048}, "sites": [["Gd", "4a", 0.0225, 0.104, 0.0388], ["Gd", "4a", 0.0363, 0.2172, 0.6358], ["Te", "4a", 0.0401, 0.4952, 0.1467], ["O", "4a", 0.0798, 0.8474, 0.4726], ["O", "4a", 0.1663, 0.9474, 0.2056], ["O", "4a", 0.1845, 0.639, 0.2601], ["O", "4a", 0.1863, 0.6392, 0.6783], ["O", "4a", 0.2273, 0.113, 0.431], ["O", "4a", 0.2448, 0.5852, 0.0071]], "relaxed_in": "r²SCAN", "starting_structure": "a measured one from the Crystallography Open Database"}, "ground_state": {"method": "r²SCAN", "program": "dft", "energy_above_hull_meV_per_atom": 0, "magnetic_order": "antiferromagnetic", "kind_of_order_is_decided_in_this_method": false}, "notes_on_the_results": {"notes": ["Every transition is moved up by 1.20 eV, which makes the least direct gap 5.15 eV, as in HSE06. The band gap in HSE06 is 5.10 eV, and without phonons nothing is absorbed between the two.", "The transition across r²SCAN's least direct gap, at Γ, is weak: its Kane energy 2|p|²/m is 0.10 eV, as a mean over polarisations (0.01 along a, 0.23 along b and 0.08 along c). That is summed over the 2 transitions within about 0.03 eV of the lowest. The first transition at that point whose mean Kane energy is 1 eV or more lies 0.32 eV higher.", "Direct absorption that is under 1 per μm, but can still matter in a thick piece, begins at the least direct gap of 5.15 eV.", "Some polarisation reaches 1 per μm at 5.43 eV, and at 5.51 eV all of them do, a spread of 0.09 eV. By axis, it is first reached at 5.51 eV along a, 5.43 eV along b and 5.50 eV along c.", "Up to 12 eV, the mean ε₂, smoothed by 0.1 eV, has peaks of 2.3 at 7.0 eV and 7.2 at 10.5 eV.", "The onsets share the error of HSE06's gap. In our tests on crystals other than halides to which it gave 4 to 6 eV, HSE06 missed 14 measured band gaps by 0.4 eV on average, nearly always too narrow, and 28 edges of absorption by as much, either way.", "The remaining notes are on the crystal's structure and ground state.", "The magnetic order is undecided, since the lowest states are too close to rank with confidence."]}, "run_times": {"this_property": ["HSE06 single point with band energies (36 atoms, 12 k-points, bands at 6 k-points, spin-polarised): 2.5 min on 16 vCPUs (AMD EPYC).", "r²SCAN single point with independent-particle optics (36 atoms, 90 k-points, 45-point k-mesh for the optics, 378 bands, k·p interpolation between the k-points, spin-polarised): 4.0 min on 16 vCPUs (AMD EPYC).", "r²SCAN single point with independent-particle optics (36 atoms, 90 k-points, 1 k-point for the optics, 158 empty bands, spin-polarised): 5.5 min on 16 vCPUs (AMD EPYC).", "Together these used 3.2 vCPU-hours."]}}